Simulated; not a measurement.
{"formula": "KTiO(AsO4)", "space_group": "Pna2_1", "property": "relaxed structure and ground state", "method": {"name": "r²SCAN+D3", "program": "dft", "in_general": "The crystal is relaxed with density functional theory in a plane-wave PAW code, using r²SCAN+D3, with spin. That is r²SCAN, a meta-GGA functional, with the D3(BJ) correction for dispersion forces. DFT starts from a learned potential's guess (PET-MAD or PET-OMat) where that lies near the starting structure, and from the starting structure too where the guess goes far. A few collinear magnetic orders are tried wherever a moment survives, and the relaxation keeps the starting symmetry unless such an order lowers it. All this is at 0 K, for perfectly ordered crystals, without zero-point energy, spin–orbit coupling or a Hubbard U. D3 adds an attraction between pairs of atoms, whose strength goes by their elements and their numbers of neighbours. It is used with Becke–Johnson damping and without its three-body term. D4 has one, but its pair terms differ too, since they depend on charges and have other fitted numbers. In the binding between layers, chains or molecules, that difference outweighed the triples in about half of 38 crystals that we compared. For some elements the pairs' strength can change abruptly with the number of neighbours, which put steps of up to 75 meV per atom in the energies of their measured crystals as we scaled the cells. Such steps turned up with Cr, Mn, Fe, Co, Ni, Ge, Mo, Tc, Ru, Pd, In, Sn, W, Re, Tl and Pb, though seldom with some of them."}, "values": {"volume_Å3_per_atom": 14.39, "density_g_per_cm3": 3.49, "formation_energy_eV_per_atom": -2.37, "band_gap_eV": 3.61, "least_direct_gap_eV": 3.61, "magnetic_order": "none"}, "structure": {"cell": {"a": 13.079, "b": 6.556, "c": 10.737}, "sites": [["K", "4a", 0.1093, 0.1977, 0], ["K", "4a", 0.1236, 0.7785, 0.255], ["Ti", "4a", 0.1265, 0.507, 0.5601], ["Ti", "4a", 0.2453, 0.7665, 0.8123], ["As", "4a", 0.0022, 0.3304, 0.3048], ["As", "4a", 0.1809, 0.0095, 0.5537], ["O", "4a", 0.0048, 0.5375, 0.67], ["O", "4a", 0.0116, 0.5005, 0.4196], ["O", "4a", 0.0984, 0.8284, 0.827], ["O", "4a", 0.1067, 0.1806, 0.2877], ["O", "4a", 0.1046, 0.209, 0.5836], ["O", "4a", 0.1069, 0.8086, 0.5177], ["O", "4a", 0.2171, 0.562, 0.6774], ["O", "4a", 0.2194, 0.4573, 0.4271], ["O", "4a", 0.2375, 0.5409, 0.9323], ["O", "4a", 0.2409, 0.4689, 0.1762]], "relaxed_in": "r²SCAN+D3", "starting_structure": "a measured one from the Crystallography Open Database", "before_relaxation": {"space_group": "Pna2_1", "cell": {"a": 13.13, "b": 6.581, "c": 10.781}, "sites": [["K", "4a", 0.1075, 0.1977, 0], ["K", "4a", 0.1227, 0.7802, 0.2568], ["Ti", "4a", 0.1256, 0.5058, 0.5689], ["Ti", "4a", 0.2472, 0.7678, 0.819], ["As", "4a", 0.0019, 0.3304, 0.3113], ["As", "4a", 0.1814, 0.0065, 0.5592], ["O", "4a", 0.0066, 0.5341, 0.6784], ["O", "4a", 0.0129, 0.4948, 0.4274], ["O", "4a", 0.0988, 0.8262, 0.8311], ["O", "4a", 0.1061, 0.1822, 0.2926], ["O", "4a", 0.1057, 0.2065, 0.5872], ["O", "4a", 0.1081, 0.8057, 0.5229], ["O", "4a", 0.2177, 0.5555, 0.6813], ["O", "4a", 0.2206, 0.4569, 0.4313], ["O", "4a", 0.238, 0.5414, 0.9376], ["O", "4a", 0.2404, 0.4648, 0.18]]}}, "measured": ["Measured at an unlisted temperature: a = 13.130 Å, b = 6.581 Å and c = 10.781 Å (Mayo et al., Acta Crystallographica B, 1994; COD 2101228). The relaxed volume is 1.2% smaller. In the measured cell, the relaxed fractional coordinates put every atom within 0.06 Å of its measured place."], "notes_on_the_results": {"notes": ["Relaxed KTiO(AsO₄): space group Pna2_1, 64 atoms in the primitive cell, 14.39 Å³ per atom, 3.49 g/cm³", "Neighbours: K1 has 9 O at 2.68 to 3.12 Å. K2 has 9 O at 2.67 to 3.51 Å [3 more O at 3.94 to 4.03 Å]. Ti1 and Ti2 have 6 O at 1.77 to 2.13 Å [TiO₆ octahedron, uneven bonds, angles 77 to 102°]. As1 and As2 have 4 O at 1.67 to 1.70 Å [AsO₄ tetrahedron, angles 104 to 115°]. O1, O2, O6 and O9 have 1 As at 1.67 to 1.70 Å, 1 Ti at 1.96 to 2.13 Å (As–O–Ti 124 to 129°) and 2 K at 2.68 to 3.14 Å. O3 has 1 As at 1.70 Å, 1 Ti at 1.97 Å (As–O–Ti 128°) and 1 K at 3.06 Å. O4 and O10 have 1 As at 1.69 Å, 1 Ti at 1.98 to 2.03 Å (As–O–Ti 126 to 129°) and 2 K (1 at 2.67 to 2.68 and 1 at 3.09 to 3.12 Å). O5 has 1 As at 1.68 Å, 1 Ti at 1.99 Å (As–O–Ti 131°) and 1 K at 3.51 Å. O7 has 2 Ti at 1.77 and 2.01 Å (141° apart) and 2 K at 2.91 and 3.09 Å. O8 has 2 Ti at 1.82 and 1.90 Å (142° apart) and 2 K at 2.85 and 3.07 Å. The shortest K–As distance is 3.38 Å, Ti–Ti 3.52 Å, K–Ti 3.68 Å and K–K 3.88 Å.", "Formation energy: −2.370 eV per atom, from bcc K (space group Im-3m), ω-Ti (space group P6/mmm; r²SCAN+D3 puts this form 22 meV per atom lower than hcp Ti), grey As (space group R-3m) and O₂ molecules.", "Magnetism: no moments survive from a start with parallel spins.", "Band gap (r²SCAN+D3): 3.61 eV, direct, at Γ."]}, "run_times": {"this_calculation": ["The learned potential PET-MAD, first guess at the structure, which DFT may not use (64 atoms): 21 s on 4 vCPUs (AMD EPYC).", "r²SCAN+D3 single point, 2 runs (64 atoms): 29 s (54 k-points) and 42 s (12 k-points, spin-polarised) on 16 vCPUs (AMD EPYC).", "r²SCAN+D3 relaxation (64 atoms, 12 k-points, 7 steps): 44 s on 16 vCPUs (AMD EPYC).", "r²SCAN+D3 single point with band energies, 2 runs (64 atoms, 12 k-points): 47 s (bands at 15 k-points) and 53 s (bands at 39 k-points) on 16 vCPUs.", "s-dftd3, D3 dispersion energies at several volumes (64 atoms): 1 s on 4 vCPUs (AMD EPYC).", "Together these used 59 vCPU-minutes."]}}